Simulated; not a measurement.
{"formula": "Cs2MnAlS4", "space_group": "Fddd", "property": "relaxed structure and formation energy", "method": {"name": "r²SCAN+rVV10", "program": "dft"}, "notes": ["DFT took every step of the relaxation. No distortion of lower symmetry was looked for, except any that an order of spins or orbitals brings, so the crystal may be unstable against one.", "The hull is built from a list of measured and predicted phases of these elements, in the same method. Most of those were relaxed by a learned potential and then loosely by DFT, which in a few left the potential's cell as it was.", "In our tests the cohesive energies of 22 transition metals missed by 0.4 eV per atom on average, and a compound carries its elements' errors in proportion.", "Our list of phases has no other structure of this formula, so none was compared.", "Its gap is called direct or indirect in the zone of the magnetic cell, which is twice as large as the crystal's primitive cell and folds its bands.", "Without a U, the gap in r²SCAN+rVV10 of a compound with moments on an open d shell can be several times too narrow.", "r²SCAN+rVV10 can choose the wrong magnetic order, or give one to a crystal that really has none."], "caution": "Some of these results are doubtful; see the notes after them.", "values": {"formation_energy_eV_per_atom": -1.336, "energy_above_hull_meV_per_atom": 58, "cohesive_energy_eV_per_atom": 3.97, "band_gap_eV": 0.47, "gap_is_direct": false, "least_direct_gap_eV": 0.5, "density_g_per_cm3": 3.32, "volume_Å3_per_atom": 29.77, "magnetic_order": "antiferromagnetic", "kind_of_order_is_decided_in_this_method": true, "net_moment_μB_per_formula_unit": 0.0, "dimensions_of_bonding": 3, "is_polar": false, "nearest_neighbours_Å": {"Al–S": 2.25, "Mn–S": 2.29, "Cs–S": 3.61}, "neighbours": {"Cs": "8 S at 3.61 to 3.81 Å [2 more S at 4.32 Å]", "Mn": "4 S at 2.29 Å [MnS₄ tetrahedron, angles 97 to 123°]", "Al": "4 S at 2.25 Å [AlS₄ tetrahedron, angles 100 to 122°]", "S": "1 Al at 2.25 Å, 1 Mn at 2.29 Å (Al–S–Mn 81°) and 4 Cs at 3.61 to 3.81 Å"}, "shortest_distances_of_other_pairs_Å": {"Mn–Al": 2.96, "Cs–Mn": 3.98, "Cs–Al": 3.98}, "lowest_mixture_of_other_formulas": [{"formula": "CsAlS2", "space_group": "C2/c", "share_of_atoms": 0.5, "formation_energy_eV_per_atom": -1.562, "structure_is_by_analogy": true}, {"formula": "Cs2Mn3S4", "space_group": "Ibam", "share_of_atoms": 0.375, "formation_energy_eV_per_atom": -1.342, "structure_is_from": "the Materials Project"}, {"formula": "Cs2S5", "space_group": "P2_12_12_1", "share_of_atoms": 0.073, "formation_energy_eV_per_atom": -0.779, "structure_is_from": "the Materials Project"}, {"formula": "Cs2S3", "space_group": "Cmc2_1", "share_of_atoms": 0.052, "formation_energy_eV_per_atom": -1.021, "structure_is_from": "the Materials Project"}], "energy_above_that_mixture_meV_per_atom": 58}, "structure": {"origin_choice": 2, "cell": {"a": 5.915, "b": 12.8, "c": 25.165}, "sites": [["Cs", "16g", 0.125, 0.125, 0.4482], ["Mn", "8a", 0.125, 0.125, 0.125], ["Al", "8b", 0.125, 0.125, 0.625], ["S", "32h", 0.1195, 0.2899, 0.9279]], "relaxed_in": "r²SCAN+rVV10", "before_relaxation": {"source": "a calculated one from the Alexandria database", "space_group": "Fddd", "origin_choice": 2, "cell": {"a": 5.924, "b": 13.508, "c": 25.733}, "sites": [["Cs", "16g", 0.125, 0.125, 0.4478], ["Mn", "8a", 0.125, 0.125, 0.125], ["Al", "8b", 0.125, 0.125, 0.625], ["S", "32h", 0.1202, 0.2927, 0.9266]]}}, "notes_on_the_results": {"notes": ["Through its 4 S, Mn shares edges with 2 Al. Through its 4 S, Al shares edges with 2 Mn. That count leaves out Cs.", "Started from a learned potential's guess instead, DFT relaxes the crystal into another form, which isn't clearly lower.", "The formation energy is relative to bcc Cs, antiferromagnetic δ-Mn (lower in r²SCAN+rVV10 than its usual form), fcc Al and orthorhombic S₈."], "on_the_method": {"known_error": "On compounds with a large volume per atom in our tests, it missed measured formation enthalpies by 0.06 eV per atom and volumes by 1.7% on average. Its competing phases and elements may have used any of our builds. Put on one zero, their energies agreed within 0.13 meV per atom in nine of ten, but about one magnetic run in fifty ended in another state."}}, "run_times": {"relaxation_and_ground_state": ["The learned potential PET-OMat, first guess at the structure, which DFT may not use (16 atoms): 8 s on 4 vCPUs (AMD EPYC).", "r²SCAN+rVV10 single point, 4 runs (16 atoms, spin-polarised): from 9 s to 11 s (both of those: 30 k-points, light settings) on 4 vCPUs (AMD EPYC), summing to 40 s.", "r²SCAN+rVV10 single point, 17 runs (spin-polarised): from 9 s (16 atoms, 45 k-points, light settings) to 56 s (32 atoms, 60 k-points) on 16 vCPUs, summing to 6.9 min.", "r²SCAN+rVV10 relaxation, 3 runs (16 atoms, spin-polarised): from 16 s (20 k-points, 5 steps) to 19 s (48 k-points, 5 steps) on 16 vCPUs (Intel Xeon), summing to 52 s.", "r²SCAN+rVV10 single point with band energies, 2 runs (32 atoms, 60 k-points, spin-polarised): 2.2 min (bands at 68 k-points) and 3.6 min (bands at 113 k-points) on 16 vCPUs (Intel Xeon).", "Together these used 3.7 vCPU-hours."]}}